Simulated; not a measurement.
{"formula": "Sc2AsSe", "space_group": "Pmmn", "property": "optical response and colour of a metal", "method": {"name": "r²SCAN", "program": "dft", "known_error": "In our tests on 21 metals, its reflectance near 633 nm missed the measured one by 4 percentage points in the median, but by 19 to 28 in copper, TiN and AuAl₂, and in an earlier test by 38 in VN."}, "notes": ["The spectrum is that of independent particles, without local fields or spin–orbit coupling. The free electrons' damping isn't calculated, but taken as 0.1 eV. The transitions between bands are smeared by 0.1 eV, and their lifetimes, which would smooth peaks and dips, are left out.", "A reflectance is a flat surface's at normal incidence, and the colour is that of its mirror reflection in daylight. They and ε are means over polarisations. The film is free-standing and has that mean ε, and the sunlight is AM1.5G. The sphere is far smaller than the wavelength, and a value for a range is a mean over photon energy.", "The lowest plasmon is taken as the first energy at which ε₁ rises through zero with an ε₂ under 2, or under 5 if that zero is sharp. The strongest peak of energy loss can lie far higher."], "structure": {"origin_choice": 2, "cell": {"a": 3.868, "b": 5.461, "c": 7.762}, "sites": [["Sc", "2a", 0.25, 0.25, 0.1156], ["Sc", "2a", 0.25, 0.25, 0.6396], ["As", "2b", 0.25, 0.75, 0.1253], ["Se", "2b", 0.25, 0.75, 0.6211]], "relaxed_in": "r²SCAN", "starting_structure": "a calculated one from the Alexandria database"}, "values": {"unscreened_plasma_energy_of_free_electrons_eV": 4.16, "least_unscreened_plasma_energy_over_polarisations_eV": 3.3, "polarisation_of_plasmon_and_onset": "along b", "lowest_plasmon_eV": 1.41, "interband_onset_eV": null, "width_of_clear_window_above_plasmon_eV": 0.0, "reflectance_percent": {"450 nm": 32, "550 nm": 28, "633 nm": 25, "650 nm": 24}, "permittivity_at_633_nm": {"ε1": 6.0, "ε2": 4.8}, "interband_ε2": {"0.5 eV": 34, "0.75 eV": 6.8, "1 eV": 3.1, "1.25 eV": 2.3, "1.5 eV": 2.3, "2 eV": 4.7, "3 eV": 8.5, "5 eV": 9.4}, "colour_CIELAB": {"L*": 60, "a*": -1, "b*": -6, "C*": 6}, "sunlight_absorbed_by_an_opaque_piece_percent": 58, "daylight_through_a_10_nm_film_percent": 54, "width_of_hyperbolic_range_eV": 0.0, "absorption_of_a_small_sphere_in_water_um2_per_um3": {"400 to 700 nm": 11, "700 to 1350 nm": 18}, "mean_interband_ε2_from_800_to_2500_nm": 6.8}, "ground_state": {"method": "r²SCAN", "program": "dft", "energy_above_hull_meV_per_atom": 9, "magnetic_order": "none"}, "notes_on_the_results": {"notes": ["The free electrons' plasma energy is 4.16 eV (4.2 along a, 4.8 along b and 3.3 along c). The plasmon is given for light polarised along b, where the crystal conducts best. With the transitions between bands, the lowest plasmon lies at 1.41 eV, where that polarisation's ε₁ rises through zero and ε₂, with the free electrons' part, is 2.2. With such a loss a zero counts only if its width is under a fifth of its energy, and this one's width is 0.21 eV, which depends on the assumed damping. By axis, the lowest plasmons are: 1.43 eV along a, 1.41 eV along b and none under 8 eV (a zero at 1.44 eV is too damped) along c.", "Up to 8 eV, the mean ε₂ of the transitions between bands has a local peak of 9.5 at 3.8 eV. For light polarised along b, the ε₂ of the transitions between bands is already over 1 at 0.3 eV, the lowest energy that is looked at, so no onset is given. But it falls under 1 higher up. Counting only energies below 5 eV, it stays there longest from 0.52 eV, and that stretch ends at 1.10 eV. It is over 1 at the plasmon, so no clear window, in which it would stay under 1, opens there.", "At 633 nm, depending on the polarisation, it reflects 25% along a, 23% along b and 26% along c, a contrast of 3 points.", "Between 0.5 and 5 eV, a small sphere of it in water absorbs with its most prominent peak at 1.28 eV, where its cross-section for each volume is 48 μm² per μm³ and ε is −3.0 + 2.2i for the polarisation that absorbs most. The sphere's plasmon needs ε₁ near −3.5 and a small ε₂.", "From 5.43 eV to 6.17 eV, ε₁ is negative for one polarisation and positive for another, and that is the widest of several such stretches. But to count as hyperbolic it has to be larger in size than ε₂ in both, and no such range is 0.05 eV wide. Within that stretch it comes nearest at 5.80 eV, where ε is −0.79 + 7.5i along a, 1.1 + 6.4i along b and 1.1 + 7.0i along c.", "The remaining notes are on the crystal's structure and ground state.", "The crystal lies 9 meV per atom above another structure of this formula, one from Alexandria in space group P6_3/mmc."]}, "run_times": {"this_property": ["r²SCAN single point with independent-particle optics (8 atoms, 360 k-points, 68 empty bands): 54 min on 4 vCPUs (AMD EPYC)."]}}